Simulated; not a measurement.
{"formula": "CaSc2VO6", "space_group": "P1", "property": "band gap", "method": {"name": "HSE06, without phonons or spin–orbit coupling", "program": "dft", "known_error": "In our tests on seven magnetic oxides of Ti or V, HSE06's gap was 0.9 to 2.2 eV wider than the measured one."}, "notes": ["The least direct gap is taken within one spin.", "HSE06's band edges were sought on its k-mesh, at points where the ground state's bands lie at or near their edges, and where its own levels pointed to a narrower gap. So a place that symmetry doesn't fix is usually taken from those bands, and is only rough.", "Excitations within a partly filled d shell can absorb light far below this gap.", "Coordinates of k are in the reciprocal axes of the conventional cell.", "The remaining notes are on the crystal's structure and ground state.", "r²SCAN+U can choose the wrong magnetic order, or give one to a crystal that really has none.", "A U can give moments to a compound with one d electron that really has none, as it does the metal SrVO₃, and VO₂, whose ions really pair."], "caution": "The crystal's structure or ground state is in some doubt; see the notes after the results.", "values": {"band_gap_eV": 3.05, "gap_type": "indirect", "valence_top_at": "zone-boundary point k = (0.5, 0, 0)", "conduction_bottom_at": "zone-boundary point k = (0, 0.5, 0)", "least_direct_gap_eV": 3.11, "least_direct_gap_at": "near k = (0.58, 0.11, 0.2)", "sizes_of_the_largest_moments_within_atomic_spheres_μB": {"V": 0.78}}, "structure": {"cell": {"a": 5.295, "b": 5.345, "c": 5.648, "alpha": 61.93, "beta": 62.82, "gamma": 60.61}, "sites": [["Ca", "1a", 0, 0, 0], ["Sc", "1a", 0.217, 0.2121, 0.3458], ["Sc", "1a", 0.7186, 0.7298, 0.8235], ["V", "1a", 0.5182, 0.527, 0.4357], ["O", "1a", 0.1313, 0.7916, 0.6227], ["O", "1a", 0.3564, 0.5729, 0.1585], ["O", "1a", 0.4289, 0.1395, 0.6307], ["O", "1a", 0.5697, 0.912, 0.1523], ["O", "1a", 0.7698, 0.4417, 0.6241], ["O", "1a", 0.9065, 0.3618, 0.1507]], "relaxed_in": "r²SCAN+U (U = 1 eV on V)", "starting_structure": "a calculated one from the Alexandria database"}, "ground_state": {"method": "r²SCAN+U", "program": "dft", "energy_above_hull_meV_per_atom": 94, "band_gap_eV": 1.4, "magnetic_order": "ferromagnetic", "kind_of_order_is_decided_in_this_method": false}, "notes_on_the_results": {"notes": ["Both edges belong to the majority spin.", "The remaining notes are on the crystal's structure and ground state.", "The magnetic order is undecided, since the lowest states are too close to rank with confidence.", "The gap depends on the order: in r²SCAN+U and on the same k-points, another state, with opposed spins and no net moment, has a gap that is 0.10 eV wider."]}, "run_times": {"this_property": ["HSE06 single point with band energies (10 atoms, 4×4×4 k-mesh, bands at 1 k-point, spin-polarised): 41 s on 16 vCPUs (AMD EPYC)."]}}